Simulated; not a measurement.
{"formula": "BaNb2O6", "space_group": "Pbam", "property": "point defect", "of": {"defect": "Pm on Ba's site"}, "method": {"name": "HSE06 supercell at one k-point, with the atoms held where r²SCAN left them after a search in PBEsol, and corrected for its size, with the 4f electrons of Pm held in the core, as many as Pm³⁺ has", "program": "VASP 6.6.1, with our DFT code for the band gap and the permittivities, and pydefect 0.10.1 for the correction", "known_error": "This sort of defect wasn't checked systematically, but donors' levels deeper than 0.1 eV were 0.3 eV from measured ones on average, and anion vacancies' 0.5 eV; any level at which the 4f shell of Pm gains or loses an electron is missing, and so is any charge that needs one."}, "notes": ["Charges from +1 to −1 were calculated, in a supercell of 72 atoms whose images lie 9.9 Å apart. There, at one mean-value k-point, away from Γ, VASP relaxed eight defect structures with PBEsol, and then, with r²SCAN, the best at each charge that the defect held. A relaxation stops, often at its first step in the second functional, once it is predicted to gain under 4 meV more in the first or 8 meV in the second, and that gain is counted. One that runs out of steps may have up to 50 meV left. The size correction (after Kumagai and Oba) uses a static permittivity of 17 to over 200 by axis.", "The 4f electrons of Pm are held in the core, so any band edge, level or trapping that they would bring is left out.", "In such a compound of Nb, HSE06's gap may be too wide as well as too narrow, and the levels' depths err with it.", "The remaining notes are on the crystal's structure and ground state.", "A measured crystal that otherwise matches it is reported with a distortion to a lower symmetry, which the calculated one lacks.", "In a wide-gap oxide of Ti, V, Nb, Ta, Mo or W, the gap in r²SCAN is typically 0 to 15% below the measured edge of absorption, by our tests."], "caution": "Some of these results are doubtful; see the notes after them.", "structure": {"cell": {"a": 6.13, "b": 10.47, "c": 3.897}, "sites": [["Ba", "2a", 0, 0, 0], ["Nb", "4h", 0.0447, 0.3483, 0.5], ["O", "4g", 0.0925, 0.3483, 0], ["O", "4h", 0.1136, 0.8048, 0.5], ["O", "4h", 0.1955, 0.5397, 0.5]], "relaxed_in": "r²SCAN", "starting_structure": "a measured one from the Crystallography Open Database"}, "values": {"host_band_gap_eV": 4.08, "stable_charges": [1, 0], "further_charges_may_be_stable": true, "transition_levels": [{"charges": "+1/0", "above_valence_band_eV": null, "below_conduction_band_eV": null}]}, "ground_state": {"method": "r²SCAN", "program": "our DFT code", "energy_above_hull_meV_per_atom": 0, "magnetic_order": "none"}, "notes_on_the_results": {"notes": ["VASP then ran HSE06 on three of the defect's structures and on the perfect cell, with the atoms held. Those are the states that were stable in r²SCAN or might become so, and the hybrid hasn't tested any other charge. The valence-band top is the perfect cell's highest level, moved by r²SCAN's step from its k-point to the true top, and the gap of 4.1 eV is HSE06's by our DFT code.", "As the Fermi level rises through the gap, the defect's charge goes from +1 to 0. (+1/0) isn't settled: at a charge of 0, the study in r²SCAN, with self-interaction taken out, traps its electron, and the hybrid binds it less than that study does, and by under 0.6 eV if at all, on a structure from that study. It isn't known whether the defect can turn negative.", "Counting from the valence-band top, the study from r²SCAN's energies, in the same gap, has (+1/0) at 3.70 eV. That study's energy at a charge of 0 isn't plain r²SCAN's, whose self-interaction tends to spread a carrier. The trapped electron's energy is taken from its orbital, as calculated in the same structure without that carrier. Not all of that study's levels are settled.", "At a charge of +1, it has 8 O at 2.42 to 2.63 Å, where Ba had 10 O at 2.73 to 2.96 Å, and lies 0.7 Å off the site.", "With self-interaction taken out, the study in r²SCAN traps an electron 0.38 eV from the conduction-band bottom, at a charge of 0. Methods can differ by half an eV or more on such a carrier, even on one structure.", "These further numbers aren't settled. A state at a charge of 0 isn't counted, since a carrier is bound less than in r²SCAN with its self-interaction taken out. If it is counted, then by HSE06's own states, at +1 and 0, (+1/0) lies 0.29 eV below the conduction-band bottom. The energy of so spread an electron depends on the cell. At its one k-point, the perfect crystal's lowest empty level lies 0.09 eV above the conduction-band bottom, and the electron gains up to 0.13 eV by exchange with itself.", "Places off the site weren't searched at a charge of +1, and so small an ion may lie lower at one. Only the nearest neighbours are listed, so longer bonds may be left out.", "No starting structure put a second electron into the first one's distortion, so a state with two may lie lower than any here, which would deepen its level or add one.", "The remaining notes are on the crystal's structure and ground state.", "The crystal's relaxation began in space group P2_1/c with 18 atoms in the primitive cell, and ended within 0.03 Å of the higher symmetry of space group Pbam."]}, "run_times": {"this_property": ["Our DFT code, r²SCAN single point (18 atoms, 36 k-points): 12 s on 4 vCPUs (AMD EPYC).", "Our DFT code, r²SCAN single point (18 atoms, 150 k-points): 9 s on 16 vCPUs (AMD EPYC).", "Our DFT code, HSE06 single point with band energies (18 atoms, 30 k-points, bands at 3 k-points): 81 s on 16 vCPUs (Intel Xeon).", "Our DFT code, r²SCAN single point with band energies (18 atoms, 84 k-points, bands at 4 k-points): 15 s on 4 vCPUs (AMD EPYC).", "Our DFT code, r²SCAN DFPT Γ-point phonons, permittivity and Born charges with their ground state (18 atoms, 36 k-points, 36-point k-mesh for the density and further k-points of its own for the field's response): 37 s on 16 vCPUs (AMD EPYC).", "Our DFT code, r²SCAN DFPT Γ-point phonons with their ground state (18 atoms, 150 k-points): 2.1 min on 16 vCPUs (Intel Xeon).", "pydefect, finite-size charge corrections, 17 runs: 2 to 4 s each on 4 vCPUs, summing to 48 s.", "Its runs, timed or not, include those on the perfect crystal, and the semilocal search for the defect's structures."]}}